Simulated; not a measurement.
{"formula": "ZnMnS2", "space_group": "P3m1", "property": "surface energy and band edges", "of": {"face": "(1 0 -1 1)", "terminations": ["Zn, with S at 1.34 Å beneath it as cut", "Mn, with S at 0.59 Å beneath it as cut"]}, "method": {"name": "r²SCAN on a slab", "program": "dft"}, "notes": ["The cut breaks 7.2 Zn–S (2.34 to 2.35 Å) and 3.6 Mn–S (2.37 to 2.39 Å) bonds per nm², for the two new faces together.", "The slab's two sides differ, so its energy and stress are their means, and any pair of numbers is in the order of the terminations.", "The slab is bare and stoichiometric. A learned potential (PET-OMat) chose its cut.", "The remaining notes are on the crystal's structure and ground state.", "r²SCAN can choose the wrong magnetic order, or give one to a crystal that really has none."], "caution": "Some of these results are doubtful; see the notes after them.", "structure": {"cell": {"a": 3.851, "c": 6.393}, "sites": [["Zn", "1a", 0, 0, 0], ["Mn", "1b", "1/3", "2/3", 0.4988], ["S", "1a", 0, 0, 0.6338], ["S", "1b", "1/3", "2/3", 0.1204]], "relaxed_in": "r²SCAN", "starting_structure": "a calculated one from the Materials Project", "slab": {"atoms": 96, "thickness_A": 17.7, "surface_cell": {"a": 9.25, "b": 12.02, "gamma": 91.9}}}, "values": {"mean_surface_energy_J_per_m2": null, "ionisation_energy_eV": null, "electron_affinity_eV": null}, "ground_state": {"method": "r²SCAN", "program": "dft", "energy_above_hull_meV_per_atom": 17, "magnetic_order": "antiferromagnetic"}, "notes_on_the_results": {"notes": ["As cut, the slab has an electric field inside, from a polar cut or from charge that passes between its sides, and it wasn't relaxed. Another termination of this face needn't have one. Such a field tilts a slab's levels, and makes its energy depend on its thickness. So its figures are unreliable, and none is given as a value.", "The remaining notes are on the crystal's structure and ground state.", "A non-collinear magnetic order, of which none was calculated, is likely to be lower.", "In its magnetic order, a distortion strains the crystal by up to 0.2% and shifts atoms by up to 0.02 Å, which is averaged out in the structure that is given.", "Without a U, the gap in r²SCAN of a compound with moments on an open d shell can be several times too narrow."], "on_the_method": {"known_error": "None applies, since it gives no value."}}, "run_times": {"this_property": ["The learned potential PET-OMat, first guess at the structure, which DFT may not use (16 atoms): 10 s on 4 vCPUs (AMD EPYC).", "The learned potential PET-OMat, screening and relaxations of candidate slabs, 5 runs: from 35 s (at most 96 atoms, 1 face) to 8.4 min (at most 96 atoms, 11 faces) on 16 vCPUs (AMD EPYC), summing to 14 min.", "r²SCAN relaxation in a fixed cell, 6 runs (9 k-points, spin-polarised, cell with vacuum): from 30 s (32 atoms, 4 steps) to 71 s (48 atoms, 5 steps) on 16 vCPUs (AMD EPYC), summing to 4.4 min.", "r²SCAN single point, 17 runs (spin-polarised): from 9 s (16 atoms, 54 k-points) to 13 min (96 atoms, 30 k-points, cell with vacuum) on 16 vCPUs (AMD EPYC), summing to 31 min.", "r²SCAN single point, 4 runs (spin-polarised): from 18 s (16 atoms, 36 k-points) to 39 s (32 atoms, 4 k-points, cell with vacuum) on 4 vCPUs (AMD EPYC), summing to 1.8 min.", "r²SCAN single point with band energies, 3 runs (48 atoms, 12 k-points, bands at 20 k-points, spin-polarised, cell with vacuum): 1.7 to 1.9 min each on 16 vCPUs (AMD EPYC), summing to 5.3 min.", "r²SCAN single point with band energies (16 atoms, 24 k-points, bands at 1 k-point, spin-polarised): 16 s on 4 vCPUs (AMD EPYC).", "HSE06 single point with band energies (16 atoms, 24 k-points, bands at 2 k-points, spin-polarised): 63 s on 16 vCPUs (AMD EPYC).", "HSE06 single point, 3 runs (32 atoms, 4 k-points, spin-polarised, cell with vacuum): 39 to 60 s each on 16 vCPUs (AMD EPYC), summing to 2.6 min.", "Together these used 16 vCPU-hours.", "These runs were for 6 cuts of its faces together."]}}